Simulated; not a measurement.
{"formula": "Rb2TlTeS", "space_group": "P2_1/m", "property": "orbital make-up of the electronic states", "method": {"name": "r²SCAN+rVV10, with Löwdin's projections of the states", "program": "our DFT code", "known_error": "In our tests on 61 crystals, our DFT code and VASP agreed within 0.05 eV on a centre and 1 point on a share nine times in ten, but another choice of orbitals often changes a share by 10 to 60% of itself, and typically moves a centre by 0.1 eV, or by 0.3 for an early metal's d and 0.7 for a metal's p."}, "notes": ["Our DFT code projects the states on free atoms' orbitals, made orthogonal by Löwdin's method, and our own script averages over energy, so counts and shares are approximate.", "A shell's centre is the mean energy of the middle 80% of its filled states, over all its element's atoms, and its marks are the means around their 10% and 90% points. Its count includes its share of the bonds, so a formally empty shell has one too.", "Energies are from the Fermi level, and states are counted down to −17 eV. A shell may have gaps between its marks, so its centre is a mean and needn't be a level. Weight in a distant band can pull a mark far out, and the centre too.", "Densities of states are of both spins, and are converged to about 5%, except beside narrow peaks and in dips. Those at the Fermi level are averaged over about 0.1 eV, so beside a steep edge they take in its tail.", "The empty d shell of Rb isn't projected on, though those of Ca, Sr and Ba are. So the other atoms' figures take in part of that weight, and can read up to about a fifth higher than they would beside one of those three.", "The rest of the states lies in shells that aren't named, such as most elements' outer s, or in no orbital, as between the atoms. Most metals' empty p shells aren't projected on, so their neighbours' counts and shares take in part of that weight.", "These states are calculated without spin–orbit coupling, which would split Rb 4p, Te 5p and Tl 6p."], "caution": "The crystal's structure or ground state is in some doubt; see the notes after the results.", "structure": {"cell": {"a": 7.73, "b": 5.582, "c": 8.314, "beta": 92.32}, "sites": [["Rb", "2e", 0.1316, 0.25, 0.4504], ["Rb", "2e", 0.2161, 0.25, 0.999], ["Tl", "2e", 0.5524, 0.25, 0.6743], ["Te", "2e", 0.5998, 0.25, 0.2939], ["S", "2e", 0.8722, 0.25, 0.7674]], "relaxed_in": "r²SCAN+rVV10", "starting_structure": "a calculated one from the Alexandria database"}, "values": {"filled_shells": {"Rb 4p": {"electrons_per_atom": 6.0, "centre_eV": -11.7, "lower_mark_eV": -12.1, "upper_mark_eV": -11.3}, "Tl 6s": {"electrons_per_atom": 1.6, "centre_eV": -5.94, "lower_mark_eV": -9.3, "upper_mark_eV": -1.7}, "Tl 6p": {"electrons_per_atom": 1.6, "centre_eV": null, "lower_mark_eV": null, "upper_mark_eV": -1.4}, "Te 5s": {"electrons_per_atom": 1.8, "centre_eV": -10.93, "lower_mark_eV": -12.3, "upper_mark_eV": -8.1}, "Te 5p": {"electrons_per_atom": 4.6, "centre_eV": -2.18, "lower_mark_eV": -4.6, "upper_mark_eV": -1.2}, "S 3p": {"electrons_per_atom": 5.1, "centre_eV": -1.85, "lower_mark_eV": -3.6, "upper_mark_eV": -1.4}}, "states_at_the_fermi_level_per_eV_per_atom": 0.12, "mean_states_per_eV_per_atom_in_ranges_from_the_fermi_level": {"−1.5 to 0 eV": 0.41, "−0.3 to 0 eV": 0.12, "0 to 0.3 eV": 0.12, "0 to 1.5 eV": 0.13}, "shares_at_the_fermi_level_percent": {"Te 5p": 41, "Tl 6s": 25, "S 3p": 15, "Tl 6p": 11, "Te 5s": 2, "the rest": 6}, "states_at_the_fermi_level_per_eV_per_atom_of_its_element": {"Tl 6s": 0.15, "Tl 6p": 0.063, "Te 5s": 0.014, "Te 5p": 0.25, "S 3p": 0.092}}, "ground_state": {"method": "r²SCAN+rVV10", "program": "our DFT code", "energy_above_hull_meV_per_atom": 18, "magnetic_order": "none"}, "notes_on_the_results": {"notes": ["Part of Tl 6p lies far down, among the s bands, which pull its lower mark down to −11.8 eV, and can pull its centre too, which comes out at −4.36 eV, so neither is given as a value.", "Within 1.5 eV of the Fermi level the density of states, per eV and atom and averaged over about 0.1 eV, is highest (2.23) at −1.45 eV. It stays above half of that from −1.73 to −1.32 eV, which reaches beyond those 1.5 eV. Within 1.5 eV of the Fermi level it is lowest (0.000) at the upper end of that range.", "The remaining notes are on the crystal's structure and ground state.", "The crystal's relaxation moved far from the starting structure."]}, "run_times": {"this_property": ["Our DFT code, r²SCAN+rVV10 single point with density of states (10 atoms, 175 k-points, 864-point k-mesh for the density of states): 71 s on 16 vCPUs (Intel Xeon)."]}}